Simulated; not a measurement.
{"series": "A molecule breaks one of a surface atom's bonds (the etchant: HF; the surface: α-cristobalite SiO₂(101) with 4.9 single silanols per nm²; the site: 1; the bond: to *NH (a back bond); the atom's end groups: F; the atom's bonds to the solid: 3; the atom's replaced neighbours: 2 NH)", "what_changes": "the proton's relay", "about": "These values are gathered from the members' own records, and the series may have further members that aren't given here. A pair of members is compared in the methods that have both. The methods disagree on it if two put it in opposite orders, each by more than any stated margin, and it's otherwise too close to tell if one is within that margin. Signs are counted likewise. A percentage is null where the mean size is within the margin. Agreement between methods doesn't show that they're right.", "quantities": [{"quantity": "the barrier from the lowest earlier minimum on the surface to the saddle, in eV", "methods_and_checks": ["Plane-wave PAW DFT on slabs in the DFT code, with no zero-point terms. A learned potential proposed the structures, r²SCAN+rVV10 converged them, and any other method is a single point on those. Where 17 saddles from the same search were set against experiments, mostly for small molecules on silicon and metals, r²SCAN+rVV10's energy from the gas was off by 0.38 eV on average (70% of their mean size), and too low in 16. Against seven measured activation energies of eliminations from silanes, halodisilanes and germanes in the gas, r²SCAN+rVV10 with zero-point terms was off by 0.18 eV on average (8%), and missed our mark on the changes between like reactions (0.28 eV off, or about 100% of their mean size). On those molecules ωB97M-V (7%) and CCSD(T) (5%) met our marks. The highest step of one atom's removal didn't predict the measured activation energies of eight whole etches of Si and SiO₂, and missed our mark. Three of those, all by halogens or their atoms, had a stage for which no path to a stable product was found, and the other five were off by 0.8 eV on average (about 80%). RPBE has no dispersion term, so can put a state that dispersion binds, as it does a large adsorbed molecule, far too high. The methods' agreement is therefore also counted without it. A value “on a cluster” is a hybrid's on the slab, corrected to the named method on a cluster that is cut from it, and so isn't independent of that hybrid's."], "members": [{"member": "HF", "note": "Only a later part of the step has a saddle. The bond may stay as a dative one, so this is an addition across it."}, {"member": "H₂O", "note": "The bond may stay as a dative one, so this is an addition across it.", "r²SCAN+rVV10": 0.86, "CCSD(T) on a cluster": 1.03, "HSE06-D3(BJ)": 0.96, "rev-vdW-DF2": 0.84, "RPBE": 1.02, "ωB97M-V": 0.94}, {"member": "NH₃", "note": "Its own record lists a doubt. Its path starts with one bond already parted, for which no saddle was located. The bond may stay as a dative one, so this is an addition across it. In its adsorbed complex a proton is shared or has passed to a base.", "r²SCAN+rVV10": 0.98, "CCSD(T) on a cluster": 0.87, "HSE06-D3(BJ)": 0.98, "rev-vdW-DF2": 1.0, "RPBE": 0.86, "ωB97M-V": 0.89}, {"member": "none", "note": "Its own record lists a doubt. The bond may stay as a dative one, so this is an addition across it.", "r²SCAN+rVV10": 0.98, "CCSD(T) on a cluster": 1.18, "HSE06-D3(BJ)": 1.06, "rev-vdW-DF2": 0.94, "RPBE": 0.99, "ωB97M-V": 1.08}], "agreement": {"margin": 0.03, "all methods but CCSD(T) on a cluster and RPBE": {"on_each_member's_sign": {"agree": 3, "disagree": 0}, "on_each_pair's_order": {"agree": 1, "disagree": 2}}, "all methods": {"on_each_member's_sign": {"agree": 3, "disagree": 0}, "on_each_pair's_order": {"agree": 0, "disagree": 2, "too_close_to_tell": 1}}, "HSE06-D3(BJ) against r²SCAN+rVV10": {"on_each_member's_sign": {"agree": 3, "disagree": 0}, "on_each_pair's_order": {"agree": 1, "disagree": 0, "too_close_to_tell": 2}, "mean_difference": 0.06, "mean_absolute_difference_as_percent_of_the_mean_size": 6.4, "mean_absolute_difference_in_changes_between_members_as_percent_of_their_mean_size": 83.3}, "rev-vdW-DF2 against r²SCAN+rVV10": {"on_each_member's_sign": {"agree": 3, "disagree": 0}, "on_each_pair's_order": {"agree": 2, "disagree": 0, "too_close_to_tell": 1}, "mean_difference": -0.0133, "mean_absolute_difference_as_percent_of_the_mean_size": 2.8, "mean_absolute_difference_in_changes_between_members_as_percent_of_their_mean_size": 50.0}, "ωB97M-V against r²SCAN+rVV10": {"on_each_member's_sign": {"agree": 3, "disagree": 0}, "on_each_pair's_order": {"agree": 1, "disagree": 1, "too_close_to_tell": 1}, "mean_difference": 0.03, "mean_absolute_difference_as_percent_of_the_mean_size": 9.6, "mean_absolute_difference_in_changes_between_members_as_percent_of_their_mean_size": 158.3}, "CCSD(T) on a cluster against r²SCAN+rVV10": {"on_each_member's_sign": {"agree": 3, "disagree": 0}, "on_each_pair's_order": {"agree": 1, "disagree": 1, "too_close_to_tell": 1}, "mean_difference": 0.0867, "mean_absolute_difference_as_percent_of_the_mean_size": 17.0, "mean_absolute_difference_in_changes_between_members_as_percent_of_their_mean_size": 258.3}, "RPBE against r²SCAN+rVV10": {"on_each_member's_sign": {"agree": 3, "disagree": 0}, "on_each_pair's_order": {"agree": 0, "disagree": 1, "too_close_to_tell": 2}, "mean_difference": 0.0167, "mean_absolute_difference_as_percent_of_the_mean_size": 10.3, "mean_absolute_difference_in_changes_between_members_as_percent_of_their_mean_size": 233.3}}}, {"quantity": "the largest rise on the whole way from the reactants to the products, any desorption included, in eV", "methods_and_checks": ["Plane-wave PAW DFT on slabs in the DFT code, with no zero-point terms. A learned potential proposed the structures, r²SCAN+rVV10 converged them, and any other method is a single point on those. Where 17 saddles from the same search were set against experiments, mostly for small molecules on silicon and metals, r²SCAN+rVV10's energy from the gas was off by 0.38 eV on average (70% of their mean size), and too low in 16. Against seven measured activation energies of eliminations from silanes, halodisilanes and germanes in the gas, r²SCAN+rVV10 with zero-point terms was off by 0.18 eV on average (8%), and missed our mark on the changes between like reactions (0.28 eV off, or about 100% of their mean size). On those molecules ωB97M-V (7%) and CCSD(T) (5%) met our marks. The highest step of one atom's removal didn't predict the measured activation energies of eight whole etches of Si and SiO₂, and missed our mark. Three of those, all by halogens or their atoms, had a stage for which no path to a stable product was found, and the other five were off by 0.8 eV on average (about 80%). RPBE has no dispersion term, so can put a state that dispersion binds, as it does a large adsorbed molecule, far too high. The methods' agreement is therefore also counted without it. A value “on a cluster” is a hybrid's on the slab, corrected to the named method on a cluster that is cut from it, and so isn't independent of that hybrid's."], "members": [{"member": "HF", "note": "Only a later part of the step has a saddle. The bond may stay as a dative one, so this is an addition across it."}, {"member": "H₂O", "note": "The bond may stay as a dative one, so this is an addition across it. It includes the relay's own desorption. In r²SCAN+rVV10 its surface after the step lies 0.19 eV above the lowest product found, so a better way to the gas may need up to that much less.", "r²SCAN+rVV10": 0.89, "CCSD(T) on a cluster": 1.03, "HSE06-D3(BJ)": 0.96, "rev-vdW-DF2": 0.87, "RPBE": 1.02, "ωB97M-V": 0.94}, {"member": "NH₃", "note": "Its own record lists a doubt. Its path starts with one bond already parted, for which no saddle was located. The bond may stay as a dative one, so this is an addition across it. In its adsorbed complex a proton is shared or has passed to a base. It includes the relay's own desorption.", "r²SCAN+rVV10": 1.28, "CCSD(T) on a cluster": 1.04, "HSE06-D3(BJ)": 1.33, "rev-vdW-DF2": 1.4, "RPBE": 1.04, "ωB97M-V": 1.11}, {"member": "none", "note": "Its own record lists a doubt. The bond may stay as a dative one, so this is an addition across it.", "r²SCAN+rVV10": 0.98, "CCSD(T) on a cluster": 1.18, "HSE06-D3(BJ)": 1.06, "rev-vdW-DF2": 0.94, "RPBE": 0.99, "ωB97M-V": 1.08}], "agreement": {"margin": 0.03, "all methods but CCSD(T) on a cluster and RPBE": {"on_each_member's_sign": {"agree": 3, "disagree": 0}, "on_each_pair's_order": {"agree": 2, "disagree": 0, "too_close_to_tell": 1}}, "all methods": {"on_each_member's_sign": {"agree": 3, "disagree": 0}, "on_each_pair's_order": {"agree": 0, "disagree": 1, "too_close_to_tell": 2}}, "HSE06-D3(BJ) against r²SCAN+rVV10": {"on_each_member's_sign": {"agree": 3, "disagree": 0}, "on_each_pair's_order": {"agree": 3, "disagree": 0}, "mean_difference": 0.0667, "mean_absolute_difference_as_percent_of_the_mean_size": 6.3, "mean_absolute_difference_in_changes_between_members_as_percent_of_their_mean_size": 7.7}, "rev-vdW-DF2 against r²SCAN+rVV10": {"on_each_member's_sign": {"agree": 3, "disagree": 0}, "on_each_pair's_order": {"agree": 3, "disagree": 0}, "mean_difference": 0.02, "mean_absolute_difference_as_percent_of_the_mean_size": 5.7, "mean_absolute_difference_in_changes_between_members_as_percent_of_their_mean_size": 41.0}, "ωB97M-V against r²SCAN+rVV10": {"on_each_member's_sign": {"agree": 3, "disagree": 0}, "on_each_pair's_order": {"agree": 2, "disagree": 0, "too_close_to_tell": 1}, "mean_difference": -0.00667, "mean_absolute_difference_as_percent_of_the_mean_size": 10.2, "mean_absolute_difference_in_changes_between_members_as_percent_of_their_mean_size": 69.2}, "CCSD(T) on a cluster against r²SCAN+rVV10": {"on_each_member's_sign": {"agree": 3, "disagree": 0}, "on_each_pair's_order": {"agree": 1, "disagree": 1, "too_close_to_tell": 1}, "mean_difference": 0.0333, "mean_absolute_difference_as_percent_of_the_mean_size": 18.4, "mean_absolute_difference_in_changes_between_members_as_percent_of_their_mean_size": 112.8}, "RPBE against r²SCAN+rVV10": {"on_each_member's_sign": {"agree": 3, "disagree": 0}, "on_each_pair's_order": {"agree": 1, "disagree": 0, "too_close_to_tell": 2}, "mean_difference": -0.0333, "mean_absolute_difference_as_percent_of_the_mean_size": 12.1, "mean_absolute_difference_in_changes_between_members_as_percent_of_their_mean_size": 94.9}}}, {"quantity": "the saddle's energy from the gas, in eV", "methods_and_checks": ["Plane-wave PAW DFT on slabs in the DFT code, with no zero-point terms. A learned potential proposed the structures, r²SCAN+rVV10 converged them, and any other method is a single point on those. Where 17 saddles from the same search were set against experiments, mostly for small molecules on silicon and metals, r²SCAN+rVV10's energy from the gas was off by 0.38 eV on average (70% of their mean size), and too low in 16. Against seven measured activation energies of eliminations from silanes, halodisilanes and germanes in the gas, r²SCAN+rVV10 with zero-point terms was off by 0.18 eV on average (8%), and missed our mark on the changes between like reactions (0.28 eV off, or about 100% of their mean size). On those molecules ωB97M-V (7%) and CCSD(T) (5%) met our marks. The highest step of one atom's removal didn't predict the measured activation energies of eight whole etches of Si and SiO₂, and missed our mark. Three of those, all by halogens or their atoms, had a stage for which no path to a stable product was found, and the other five were off by 0.8 eV on average (about 80%). RPBE has no dispersion term, so can put a state that dispersion binds, as it does a large adsorbed molecule, far too high. The methods' agreement is therefore also counted without it. A value “on a cluster” is a hybrid's on the slab, corrected to the named method on a cluster that is cut from it, and so isn't independent of that hybrid's."], "members": [{"member": "HF", "note": "Only a later part of the step has a saddle. The bond may stay as a dative one, so this is an addition across it."}, {"member": "H₂O", "note": "The bond may stay as a dative one, so this is an addition across it.", "r²SCAN+rVV10": -0.45, "CCSD(T) on a cluster": -0.07, "HSE06-D3(BJ)": -0.25, "rev-vdW-DF2": -0.36, "RPBE": 0.38, "ωB97M-V": -0.2}, {"member": "NH₃", "note": "Its own record lists a doubt. Its path starts with one bond already parted, for which no saddle was located. The bond may stay as a dative one, so this is an addition across it. In its adsorbed complex a proton is shared or has passed to a base.", "r²SCAN+rVV10": -0.92, "CCSD(T) on a cluster": -0.62, "HSE06-D3(BJ)": -0.78, "rev-vdW-DF2": -0.81, "RPBE": -0.16, "ωB97M-V": -0.72}, {"member": "none", "note": "Its own record lists a doubt. The bond may stay as a dative one, so this is an addition across it.", "r²SCAN+rVV10": 0.31, "CCSD(T) on a cluster": 0.58, "HSE06-D3(BJ)": 0.43, "rev-vdW-DF2": 0.32, "RPBE": 0.62, "ωB97M-V": 0.47}], "agreement": {"margin": 0.03, "all methods but CCSD(T) on a cluster and RPBE": {"on_each_member's_sign": {"agree": 3, "disagree": 0}, "on_each_pair's_order": {"agree": 3, "disagree": 0}}, "all methods": {"on_each_member's_sign": {"agree": 2, "disagree": 1}, "on_each_pair's_order": {"agree": 3, "disagree": 0}}, "HSE06-D3(BJ) against r²SCAN+rVV10": {"on_each_member's_sign": {"agree": 3, "disagree": 0}, "on_each_pair's_order": {"agree": 3, "disagree": 0}, "mean_difference": 0.153, "mean_absolute_difference_as_percent_of_the_mean_size": 27.4, "mean_absolute_difference_in_changes_between_members_as_percent_of_their_mean_size": 6.5}, "rev-vdW-DF2 against r²SCAN+rVV10": {"on_each_member's_sign": {"agree": 3, "disagree": 0}, "on_each_pair's_order": {"agree": 3, "disagree": 0}, "mean_difference": 0.07, "mean_absolute_difference_as_percent_of_the_mean_size": 12.5, "mean_absolute_difference_in_changes_between_members_as_percent_of_their_mean_size": 8.1}, "ωB97M-V against r²SCAN+rVV10": {"on_each_member's_sign": {"agree": 3, "disagree": 0}, "on_each_pair's_order": {"agree": 3, "disagree": 0}, "mean_difference": 0.203, "mean_absolute_difference_as_percent_of_the_mean_size": 36.3, "mean_absolute_difference_in_changes_between_members_as_percent_of_their_mean_size": 7.3}, "CCSD(T) on a cluster against r²SCAN+rVV10": {"on_each_member's_sign": {"agree": 3, "disagree": 0}, "on_each_pair's_order": {"agree": 3, "disagree": 0}, "mean_difference": 0.317, "mean_absolute_difference_as_percent_of_the_mean_size": 56.5, "mean_absolute_difference_in_changes_between_members_as_percent_of_their_mean_size": 8.9}, "RPBE against r²SCAN+rVV10": {"on_each_member's_sign": {"agree": 2, "disagree": 1}, "on_each_pair's_order": {"agree": 3, "disagree": 0}, "mean_difference": 0.633, "mean_absolute_difference_as_percent_of_the_mean_size": 113.1, "mean_absolute_difference_in_changes_between_members_as_percent_of_their_mean_size": 42.3}}}, {"quantity": "the adsorption energy, in eV", "methods_and_checks": ["Plane-wave PAW DFT on slabs in the DFT code, with no zero-point terms. A learned potential proposed the structures, r²SCAN+rVV10 converged them, and any other method is a single point on those. Where 17 saddles from the same search were set against experiments, mostly for small molecules on silicon and metals, r²SCAN+rVV10's energy from the gas was off by 0.38 eV on average (70% of their mean size), and too low in 16. Against seven measured activation energies of eliminations from silanes, halodisilanes and germanes in the gas, r²SCAN+rVV10 with zero-point terms was off by 0.18 eV on average (8%), and missed our mark on the changes between like reactions (0.28 eV off, or about 100% of their mean size). On those molecules ωB97M-V (7%) and CCSD(T) (5%) met our marks. The highest step of one atom's removal didn't predict the measured activation energies of eight whole etches of Si and SiO₂, and missed our mark. Three of those, all by halogens or their atoms, had a stage for which no path to a stable product was found, and the other five were off by 0.8 eV on average (about 80%). RPBE has no dispersion term, so can put a state that dispersion binds, as it does a large adsorbed molecule, far too high. The methods' agreement is therefore also counted without it. A value “on a cluster” is a hybrid's on the slab, corrected to the named method on a cluster that is cut from it, and so isn't independent of that hybrid's."], "members": [{"member": "HF", "note": "Its own record lists a doubt. Its path starts with one bond already parted, for which no saddle was located. The bond may stay as a dative one, so this is an addition across it.", "r²SCAN+rVV10": -1.42, "CCSD(T) on a cluster": -1.21, "HSE06-D3(BJ)": -1.31, "rev-vdW-DF2": -1.31, "RPBE": -0.74, "ωB97M-V": -1.24}, {"member": "H₂O", "note": "The bond may stay as a dative one, so this is an addition across it.", "r²SCAN+rVV10": -1.31, "CCSD(T) on a cluster": -1.1, "HSE06-D3(BJ)": -1.21, "rev-vdW-DF2": -1.2, "RPBE": -0.64, "ωB97M-V": -1.14}, {"member": "NH₃", "note": "Its own record lists a doubt. Its path starts with one bond already parted, for which no saddle was located. The bond may stay as a dative one, so this is an addition across it. In its adsorbed complex a proton is shared or has passed to a base.", "r²SCAN+rVV10": -1.89, "CCSD(T) on a cluster": -1.49, "HSE06-D3(BJ)": -1.77, "rev-vdW-DF2": -1.81, "RPBE": -1.02, "ωB97M-V": -1.61}, {"member": "none", "note": "Its own record lists a doubt. The bond may stay as a dative one, so this is an addition across it.", "r²SCAN+rVV10": -0.68, "CCSD(T) on a cluster": -0.61, "HSE06-D3(BJ)": -0.62, "rev-vdW-DF2": -0.62, "RPBE": -0.37, "ωB97M-V": -0.61}], "agreement": {"margin": 0.03, "all methods but CCSD(T) on a cluster and RPBE": {"on_each_member's_sign": {"agree": 4, "disagree": 0}, "on_each_pair's_order": {"agree": 6, "disagree": 0}}, "all methods": {"on_each_member's_sign": {"agree": 4, "disagree": 0}, "on_each_pair's_order": {"agree": 6, "disagree": 0}}, "HSE06-D3(BJ) against r²SCAN+rVV10": {"on_each_member's_sign": {"agree": 4, "disagree": 0}, "on_each_pair's_order": {"agree": 6, "disagree": 0}, "mean_difference": 0.0975, "mean_absolute_difference_as_percent_of_the_mean_size": 7.4, "mean_absolute_difference_in_changes_between_members_as_percent_of_their_mean_size": 5.1}, "rev-vdW-DF2 against r²SCAN+rVV10": {"on_each_member's_sign": {"agree": 4, "disagree": 0}, "on_each_pair's_order": {"agree": 6, "disagree": 0}, "mean_difference": 0.09, "mean_absolute_difference_as_percent_of_the_mean_size": 6.8, "mean_absolute_difference_in_changes_between_members_as_percent_of_their_mean_size": 4.8}, "ωB97M-V against r²SCAN+rVV10": {"on_each_member's_sign": {"agree": 4, "disagree": 0}, "on_each_pair's_order": {"agree": 6, "disagree": 0}, "mean_difference": 0.175, "mean_absolute_difference_as_percent_of_the_mean_size": 13.2, "mean_absolute_difference_in_changes_between_members_as_percent_of_their_mean_size": 17.1}, "CCSD(T) on a cluster against r²SCAN+rVV10": {"on_each_member's_sign": {"agree": 4, "disagree": 0}, "on_each_pair's_order": {"agree": 6, "disagree": 0}, "mean_difference": 0.222, "mean_absolute_difference_as_percent_of_the_mean_size": 16.8, "mean_absolute_difference_in_changes_between_members_as_percent_of_their_mean_size": 26.5}, "RPBE against r²SCAN+rVV10": {"on_each_member's_sign": {"agree": 4, "disagree": 0}, "on_each_pair's_order": {"agree": 6, "disagree": 0}, "mean_difference": 0.632, "mean_absolute_difference_as_percent_of_the_mean_size": 47.7, "mean_absolute_difference_in_changes_between_members_as_percent_of_their_mean_size": 45.2}}}, {"quantity": "the reaction energy, in eV", "methods_and_checks": ["Plane-wave PAW DFT on slabs in the DFT code, with no zero-point terms. A learned potential proposed the structures, r²SCAN+rVV10 converged them, and any other method is a single point on those. Where 17 saddles from the same search were set against experiments, mostly for small molecules on silicon and metals, r²SCAN+rVV10's energy from the gas was off by 0.38 eV on average (70% of their mean size), and too low in 16. Against seven measured activation energies of eliminations from silanes, halodisilanes and germanes in the gas, r²SCAN+rVV10 with zero-point terms was off by 0.18 eV on average (8%), and missed our mark on the changes between like reactions (0.28 eV off, or about 100% of their mean size). On those molecules ωB97M-V (7%) and CCSD(T) (5%) met our marks. The highest step of one atom's removal didn't predict the measured activation energies of eight whole etches of Si and SiO₂, and missed our mark. Three of those, all by halogens or their atoms, had a stage for which no path to a stable product was found, and the other five were off by 0.8 eV on average (about 80%). RPBE has no dispersion term, so can put a state that dispersion binds, as it does a large adsorbed molecule, far too high. The methods' agreement is therefore also counted without it. A value “on a cluster” is a hybrid's on the slab, corrected to the named method on a cluster that is cut from it, and so isn't independent of that hybrid's. A relay comes back unchanged, so it can't change this energy. Any differences here only show which forms of the surface and the product each case's search found."], "members": [{"member": "HF", "note": "Its own record lists a doubt. The bond may stay as a dative one, so this is an addition across it. It's to the lowest product found. The path's own is -0.39 eV in r²SCAN+rVV10.", "r²SCAN+rVV10": -0.61, "CCSD(T) on a cluster": -0.45, "HSE06-D3(BJ)": -0.43, "rev-vdW-DF2": -0.41, "RPBE": 0.03, "ωB97M-V": -0.5}, {"member": "H₂O", "note": "The bond may stay as a dative one, so this is an addition across it. It's to the lowest product found. The path's own is -0.42 eV in r²SCAN+rVV10.", "r²SCAN+rVV10": -0.61, "CCSD(T) on a cluster": -0.45, "HSE06-D3(BJ)": -0.43, "rev-vdW-DF2": -0.41, "RPBE": 0.03, "ωB97M-V": -0.5}, {"member": "NH₃", "note": "Its own record lists a doubt. The bond may stay as a dative one, so this is an addition across it. In its adsorbed complex a proton is shared or has passed to a base.", "r²SCAN+rVV10": -0.61, "CCSD(T) on a cluster": -0.45, "HSE06-D3(BJ)": -0.43, "rev-vdW-DF2": -0.41, "RPBE": 0.02, "ωB97M-V": -0.5}, {"member": "none", "note": "Its own record lists a doubt. The bond may stay as a dative one, so this is an addition across it. It's to the lowest product found. The path's own is -0.42 eV in r²SCAN+rVV10.", "r²SCAN+rVV10": -0.62, "CCSD(T) on a cluster": -0.45, "HSE06-D3(BJ)": -0.44, "rev-vdW-DF2": -0.41, "RPBE": 0.02, "ωB97M-V": -0.5}], "agreement": {"margin": 0.03, "all methods but CCSD(T) on a cluster and RPBE": {"on_each_member's_sign": {"agree": 4, "disagree": 0}, "on_each_pair's_order": {"agree": 0, "disagree": 0, "too_close_to_tell": 6}}, "all methods": {"on_each_member's_sign": {"agree": 0, "disagree": 0, "too_close_to_tell": 4}, "on_each_pair's_order": {"agree": 0, "disagree": 0, "too_close_to_tell": 6}}, "HSE06-D3(BJ) against r²SCAN+rVV10": {"on_each_member's_sign": {"agree": 4, "disagree": 0}, "on_each_pair's_order": {"agree": 0, "disagree": 0, "too_close_to_tell": 6}, "mean_difference": 0.18, "mean_absolute_difference_as_percent_of_the_mean_size": 29.4, "mean_absolute_difference_in_changes_between_members_as_percent_of_their_mean_size": null}, "rev-vdW-DF2 against r²SCAN+rVV10": {"on_each_member's_sign": {"agree": 4, "disagree": 0}, "on_each_pair's_order": {"agree": 0, "disagree": 0, "too_close_to_tell": 6}, "mean_difference": 0.203, "mean_absolute_difference_as_percent_of_the_mean_size": 33.1, "mean_absolute_difference_in_changes_between_members_as_percent_of_their_mean_size": null}, "ωB97M-V against r²SCAN+rVV10": {"on_each_member's_sign": {"agree": 4, "disagree": 0}, "on_each_pair's_order": {"agree": 0, "disagree": 0, "too_close_to_tell": 6}, "mean_difference": 0.112, "mean_absolute_difference_as_percent_of_the_mean_size": 18.4, "mean_absolute_difference_in_changes_between_members_as_percent_of_their_mean_size": null}, "CCSD(T) on a cluster against r²SCAN+rVV10": {"on_each_member's_sign": {"agree": 4, "disagree": 0}, "on_each_pair's_order": {"agree": 0, "disagree": 0, "too_close_to_tell": 6}, "mean_difference": 0.162, "mean_absolute_difference_as_percent_of_the_mean_size": 26.5, "mean_absolute_difference_in_changes_between_members_as_percent_of_their_mean_size": null}, "RPBE against r²SCAN+rVV10": {"on_each_member's_sign": {"agree": 0, "disagree": 0, "too_close_to_tell": 4}, "on_each_pair's_order": {"agree": 0, "disagree": 0, "too_close_to_tell": 6}, "mean_difference": 0.637, "mean_absolute_difference_as_percent_of_the_mean_size": 104.1, "mean_absolute_difference_in_changes_between_members_as_percent_of_their_mean_size": null}}}]}